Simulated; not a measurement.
{"material": "amorphous SiO₂/largely crystalline HfO₂ with an oxide layer of 75% Ho and 25% U", "family": "dipole layers between amorphous silica and largely crystalline hafnia", "design": {"dopant": "U", "codopant": "Ho", "share": 75}, "added_cations_1e14_per_cm2": {"Ho": 5.44, "U": 1.81}, "method": "Learned potentials made this structure. NEP89 quenched the two films, and PET-MAD relaxed them, and then, with every mass set to 25 u, melted the middle of the stack at 5000 K, held it at 3200 K for 4.5 ps, cooled it to 1400 K in 9 ps and then to 100 K, and relaxed it. r²SCAN in our DFT code at 500 eV (PAW, Γ point, dipole correction) then relaxed it for up to 12 steps, towards 0.12 eV/Å. Atoms tagged 0 stayed where the potentials put them, and those tagged 2 moved as one body. The undoped stacks' and crystalline oxides' values were calculated beforehand in our DFT code, with the same PAW files. A threshold shift is the vacuum step of a blank, which is the same stack with a layer of HfO₂, less this stack's. The learned potential is poor for open 4f shells, so it melted Y in place of Ho, and only the DFT relaxation tells the two apart. There Ho is trivalent, with its 4f electrons held in the core, so their levels are left out of the gap.", "check_against_measurements": "This method missed its check: for six elements, differences between mean shifts were 0.32 V off, where 0.25 was allowed and predicting no change gives 0.44. That supports a large change's direction, and not its size. The other quantities are unchecked. No measured shift was compared for Ho. No measured shift was compared for U.", "limits": "There is no silicon channel, gate metal or fixed charge, and the layer was put at the interface by hand. The potentials have no explicit long-range electrostatics. PET-MAD's energies favour large dipoles more than r²SCAN's do, so it probably exaggerates differences between layers. The slab's free faces can set its gap. The melt's height is fixed by an assumed volume for each oxide, which the added thickness mostly repeats.", "note": "This is one small glass. Its step scatters from glass to glass by 0.6 to 1.2 V, depending on the layer, so only the mean of many is a prediction. A state's shares are as our DFT code divides it among the atoms, and another division would give other shares.", "caution": "Some of these results are doubtful; see the notes after them.", "zero_of_the_shifts": "The blank only adds HfO₂ to HfO₂, which should shift nothing, yet its vacuum step lies 0.26 ± 0.05 V from that of the stack with no layer, for an unknown cause. So the zero of these shifts is unsure by about that much, and those from the blank were mostly more negative than the measured ones. This layer's mean shift is negative from the blank and positive from the stack with no layer, so the calculation doesn't show which way it moves a threshold.", "threshold_shift_of_all_cells_V": {"mean": -0.225, "standard_error": 0.073, "cells": 126, "mean_from_the_stack_with_no_layer": 0.042}, "r2SCAN": {"vacuum_step_hafnia_less_silica_eV": -0.672, "slab_gap_eV": 1.33, "highest_filled_state_shares": {"Si": 0.0, "O": 0.96, "Hf": 0.04, "Ho": 0.0, "U": 0.0}, "lowest_empty_state_shares": {"Si": 0.0, "O": 0.09, "Hf": 0.0, "Ho": 0.0, "U": 0.91}, "threshold_shift_V": -1.106, "largest_force_left_eV_per_angstrom": 0.109, "dopants": {"Ho": {"effective_coordination_number": 5.7, "oxygen_bond_angstrom": 2.284, "share_of_its_oxygens_on_Si": 0.19, "share_of_its_oxygens_on_Hf": 0.77}, "U": {"effective_coordination_number": 5.0, "oxygen_bond_angstrom": 2.042, "share_of_its_oxygens_on_Si": 0.33, "share_of_its_oxygens_on_Hf": 0.5}}, "Si_O_Si_bridges": 43, "oxygens_on_one_Si": 10, "O_O_bonds": 0}, "structure_from_the_learned_potentials": {"cell_angstrom": [10.5, 10.5, 30.0], "elements": "Si O O Si O O O O O O O O O O Si O O O O Si O Si O Si O O O Si O O Si O Si Si O O O O O Si O O Si Si Si Si Si O O O O O O Si Si O O O Si Si Si Si O O O O O O Si Si O O O O O Hf O O Hf Hf O O O Hf Hf O Hf O Hf O O Hf O O O O O O O O O O Hf Hf O Hf O Hf Hf Hf O O Hf O O O O O O O O Hf O O O O O O Hf O O Hf O Hf Hf O Hf O Hf Hf Hf O O O O Ho U O Ho O O Ho U O Ho O O O Ho O Ho O O O O O O", "tags": "01100000110010110111111101010010011001101110101111100110110000110000011012222112121222122211122222122121112111112111221112112121122211112221212211111111111111111111111", "positions_angstrom": [[5.218, 5.362, 8.191], [2.895, 8.807, 11.761], [8.335, 3.784, 9.584], [4.324, 3.213, 6.302], [1.137, 1.319, 6.118], [6.629, 0.207, 6.32], [0.399, 10.289, 8.272], [4.559, 6.758, 7.632], [1.992, 2.739, 10.603], [4.85, 2.543, 14.717], [2.836, 3.386, 5.66], [2.194, 7.564, 6.848], [0.932, 8.664, 10.221], [7.838, 1.337, 8.437], [1.013, 3.065, 9.391], [9.061, 6.336, 10.014], [4.456, 1.588, 6.431], [8.886, 8.895, 9.864], [7.192, 9.702, 20.986], [9.956, 4.605, 13.78], [5.436, 5.314, 9.794], [4.363, 9.939, 9.672], [3.446, 0.615, 10.244], [8.61, 2.287, 12.558], [0.028, 6.51, 5.699], [5.61, 0.563, 13.159], [10.154, 7.907, 7.853], [1.362, 9.306, 11.642], [5.563, 3.87, 5.426], [4.366, 4.037, 7.724], [2.552, 1.42, 11.302], [4.326, 9.26, 6.479], [7.028, 4.199, 6.128], [9.429, 4.96, 9.302], [0.47, 8.733, 12.802], [3.38, 8.829, 8.844], [7.637, 2.713, 6.336], [5.378, 9.504, 10.956], [3.418, 1.942, 12.552], [1.472, 2.885, 6.396], [6.564, 7.554, 9.458], [4.77, 8.548, 13.456], [5.775, 9.55, 12.576], [0.607, 7.782, 6.53], [3.643, 7.672, 12.639], [0.201, 0.11, 6.65], [8.036, 7.553, 10.195], [7.039, 4.248, 20.917], [8.558, 4.755, 14.654], [8.854, 1.244, 13.729], [3.405, 0.261, 14.533], [1.792, 2.91, 7.988], [9.182, 0.542, 6.339], [5.818, 6.632, 10.657], [8.648, 2.175, 9.575], [9.522, 5.233, 7.749], [7.21, 6.899, 11.584], [10.232, 2.081, 9.265], [10.381, 8.952, 9.085], [7.81, 1.194, 6.836], [5.103, 0.162, 6.872], [3.623, 8.076, 7.418], [0.427, 4.535, 9.741], [8.407, 1.63, 11.08], [5.194, 0.178, 8.48], [0.514, 9.245, 5.815], [6.644, 5.122, 7.423], [0.252, 3.848, 5.923], [9.777, 5.136, 6.162], [4.3, 1.362, 13.767], [9.721, 3.509, 12.586], [8.309, 4.967, 5.44], [0.738, 2.268, 16.96], [5.358, 8.428, 22.75], [5.36, 5.709, 22.565], [1.862, 6.963, 24.147], [1.861, 5.71, 22.565], [2.415, 4.342, 17.15], [5.43, 3.48, 19.967], [5.356, 1.708, 24.138], [9.179, 3.821, 17.434], [3.607, 0.415, 24.503], [0.354, 5.337, 18.824], [7.108, 9.546, 23.035], [0.109, 4.301, 23.053], [1.856, 3.183, 22.756], [9.341, 1.796, 17.352], [7.105, 2.855, 24.573], [8.855, 1.708, 24.141], [8.858, 3.186, 22.76], [7.399, 1.776, 16.177], [2.581, 2.239, 17.891], [5.475, 8.114, 19.558], [7.107, 8.11, 24.569], [1.852, 0.459, 22.552], [8.862, 5.714, 22.571], [8.855, 0.461, 22.552], [1.86, 8.43, 22.749], [0.319, 9.798, 20.86], [0.106, 2.854, 24.574], [5.357, 0.457, 22.551], [7.007, 2.743, 18.782], [3.608, 4.298, 23.045], [1.687, 5.011, 20.239], [5.778, 9.852, 16.125], [5.386, 10.155, 20.358], [3.61, 8.111, 24.568], [1.933, 9.107, 19.536], [5.85, 1.564, 17.565], [0.467, 4.644, 16.816], [3.259, 9.062, 18.006], [3.756, 4.587, 20.929], [5.359, 6.962, 24.148], [3.567, 9.431, 20.926], [7.227, 9.072, 13.113], [6.137, 5.519, 14.026], [7.105, 0.413, 24.508], [3.612, 5.666, 24.52], [1.942, 8.7, 15.637], [9.527, 1.635, 19.343], [0.143, 6.579, 16.215], [3.609, 9.546, 23.031], [2.102, 3.131, 19.63], [2.693, 6.91, 19.988], [7.109, 5.667, 24.525], [10.024, 6.17, 13.292], [8.859, 8.432, 22.757], [0.101, 3.966, 21.006], [9.54, 8.154, 16.972], [5.359, 3.182, 22.754], [0.116, 5.667, 24.528], [1.855, 1.708, 24.14], [4.522, 3.177, 18.055], [4.595, 6.633, 20.566], [0.759, 7.513, 14.315], [6.422, 10.34, 18.515], [0.11, 9.548, 23.033], [0.104, 0.413, 24.508], [8.861, 6.965, 24.154], [6.372, 8.382, 17.644], [7.108, 4.3, 23.05], [2.625, 6.92, 13.6], [3.606, 2.856, 24.569], [0.113, 8.111, 24.567], [0.304, 8.65, 18.483], [4.372, 5.292, 17.137], [3.723, 9.366, 16.067], [9.585, 8.597, 14.931], [8.951, 9.806, 19.693], [4.516, 6.811, 11.566], [3.907, 0.943, 17.066], [7.816, 6.965, 13.958], [6.68, 3.725, 14.725], [4.804, 7.421, 16.717], [0.923, 1.613, 20.745], [5.285, 5.503, 19.121], [7.175, 3.074, 12.874], [8.187, 8.035, 18.534], [8.812, 4.017, 19.641], [1.328, 0.428, 11.685], [7.952, 10.246, 14.938], [9.08, 10.272, 17.037], [4.924, 1.532, 19.942], [0.615, 4.256, 14.808], [7.568, 7.771, 16.084], [6.217, 4.39, 16.448], [1.94, 0.622, 19.104]]}, "structure_after_r2SCAN": {"cell_angstrom": [10.5, 10.5, 30.0], "elements": "Si O O Si O O O O O O O O O O Si O O O O Si O Si O Si O O O Si O O Si O Si Si O O O O O Si O O Si Si Si Si Si O O O O O O Si Si O O O Si Si Si Si O O O O O O Si Si O O O O O Hf O O Hf Hf O O O Hf Hf O Hf O Hf O O Hf O O O O O O O O O O Hf Hf O Hf O Hf Hf Hf O O Hf O O O O O O O O Hf O O O O O O Hf O O Hf O Hf Hf O Hf O Hf Hf Hf O O O O Ho U O Ho O O Ho U O Ho O O O Ho O Ho O O O O O O", "tags": "01100000110010110111111101010010011001101110101111100110110000110000011012222112121222122211122222122121112111112111221112112121122211112221212211111111111111111111111", "positions_angstrom": [[5.218, 5.362, 8.191], [2.827, 8.898, 11.814], [8.305, 3.778, 9.573], [4.324, 3.213, 6.302], [1.137, 1.319, 6.118], [6.629, 0.207, 6.32], [0.399, 10.289, 8.272], [4.559, 6.758, 7.632], [1.99, 2.81, 10.594], [4.64, 2.393, 14.855], [2.836, 3.386, 5.66], [2.194, 7.564, 6.848], [0.926, 8.696, 10.231], [7.838, 1.337, 8.437], [0.992, 3.094, 9.385], [8.952, 6.334, 9.984], [4.456, 1.588, 6.431], [8.868, 8.884, 9.849], [6.684, 9.723, 20.774], [9.74, 4.69, 13.697], [5.421, 5.328, 9.792], [4.308, 9.976, 9.638], [3.358, 0.643, 10.163], [8.494, 2.266, 12.565], [0.028, 6.51, 5.699], [5.521, 0.497, 13.258], [10.154, 7.907, 7.853], [1.299, 9.388, 11.648], [5.563, 3.87, 5.426], [4.366, 4.037, 7.724], [2.531, 1.468, 11.259], [4.326, 9.26, 6.479], [7.028, 4.199, 6.128], [9.384, 4.964, 9.299], [0.347, 8.82, 12.763], [3.38, 8.829, 8.844], [7.637, 2.713, 6.336], [5.28, 9.564, 10.939], [3.459, 1.958, 12.483], [1.472, 2.885, 6.396], [6.477, 7.622, 9.458], [4.747, 8.476, 13.398], [5.676, 9.54, 12.53], [0.607, 7.782, 6.53], [3.533, 7.691, 12.622], [0.201, 0.11, 6.65], [7.961, 7.574, 10.173], [6.533, 4.234, 20.687], [8.353, 4.805, 14.601], [8.789, 1.232, 13.731], [3.132, 0.164, 14.314], [1.792, 2.91, 7.988], [9.182, 0.542, 6.339], [5.718, 6.672, 10.64], [8.628, 2.174, 9.586], [9.522, 5.233, 7.749], [7.108, 6.902, 11.559], [10.221, 2.087, 9.304], [10.381, 8.952, 9.085], [7.81, 1.194, 6.836], [5.103, 0.162, 6.872], [3.623, 8.076, 7.418], [0.386, 4.556, 9.743], [8.332, 1.623, 11.079], [5.194, 0.178, 8.48], [0.514, 9.245, 5.815], [6.644, 5.122, 7.423], [0.252, 3.848, 5.923], [9.777, 5.136, 6.162], [4.157, 1.29, 13.769], [9.529, 3.546, 12.552], [8.309, 4.967, 5.44], [0.356, 2.358, 16.808], [4.846, 8.42, 22.53], [4.848, 5.701, 22.346], [1.35, 6.956, 23.928], [1.349, 5.702, 22.346], [1.928, 4.538, 17.302], [4.944, 3.491, 19.706], [4.844, 1.7, 23.919], [8.721, 3.814, 17.27], [3.094, 0.407, 24.284], [-0.26, 5.385, 18.707], [6.595, 9.538, 22.816], [-0.403, 4.293, 22.833], [1.344, 3.175, 22.537], [8.967, 1.819, 17.175], [6.593, 2.847, 24.353], [8.343, 1.7, 23.922], [8.346, 3.178, 22.541], [7.08, 1.84, 15.979], [2.135, 2.248, 17.82], [4.999, 8.139, 19.355], [6.595, 8.102, 24.35], [1.34, 0.452, 22.332], [8.35, 5.706, 22.352], [8.343, 0.453, 22.333], [1.348, 8.422, 22.529], [-0.197, 9.819, 20.67], [-0.406, 2.847, 24.355], [4.844, 0.449, 22.332], [6.493, 2.727, 18.539], [3.096, 4.29, 22.826], [1.196, 5.023, 20.009], [5.344, 9.971, 16.038], [4.883, 10.208, 20.154], [3.098, 8.104, 24.348], [1.417, 9.119, 19.428], [5.386, 1.563, 17.26], [0.013, 4.71, 16.737], [2.772, 9.059, 17.873], [3.274, 4.622, 20.694], [4.847, 6.954, 23.928], [3.087, 9.439, 20.719], [7.159, 9.101, 12.962], [5.936, 5.475, 13.852], [6.593, 0.406, 24.289], [3.1, 5.659, 24.301], [1.458, 8.818, 15.577], [9.055, 1.655, 19.167], [-0.249, 6.627, 16.112], [3.097, 9.538, 22.812], [1.633, 3.101, 19.534], [2.196, 6.937, 19.808], [6.597, 5.659, 24.306], [9.759, 6.238, 13.156], [8.347, 8.425, 22.538], [-0.384, 3.93, 20.79], [9.128, 8.202, 16.822], [4.847, 3.174, 22.534], [-0.396, 5.659, 24.309], [1.343, 1.7, 23.92], [4.056, 3.182, 17.743], [4.102, 6.651, 20.37], [0.497, 7.55, 14.232], [6.008, 10.408, 18.357], [-0.402, 9.54, 22.814], [-0.408, 0.405, 24.289], [8.349, 6.957, 23.934], [5.966, 8.456, 17.501], [6.596, 4.292, 22.831], [2.476, 7.02, 13.62], [3.094, 2.848, 24.35], [-0.399, 8.103, 24.348], [-0.153, 8.684, 18.324], [3.918, 5.349, 16.957], [3.284, 9.396, 15.993], [9.24, 8.569, 14.758], [8.438, 9.861, 19.539], [4.363, 6.845, 11.482], [3.383, 0.875, 16.938], [7.613, 7.025, 13.872], [6.45, 3.764, 14.672], [4.39, 7.487, 16.549], [0.414, 1.635, 20.596], [4.786, 5.521, 18.893], [7.011, 2.966, 12.916], [7.752, 8.096, 18.376], [8.33, 3.963, 19.486], [1.286, 0.51, 11.667], [7.648, 10.292, 14.792], [8.679, 10.306, 16.848], [4.338, 1.562, 19.686], [0.439, 4.427, 14.711], [7.163, 7.888, 15.898], [5.84, 4.519, 16.29], [1.443, 0.629, 18.961]]}, "notes_on_the_results": {"known_limit": "Where our DFT code holds a lanthanide's 4f shell in the core, it uses pslibrary's PAW files with an added f projector. That projector was set by agreement with VASP, so a repeat in VASP isn't wholly independent. "}, "run_times": ["melt and quench of 2 cells with the learned potential PET-MAD, 64 runs (167 atoms): 2,405 to 5,706 s each on 4 vCPUs (AMD EPYC, Intel Xeon).", "r²SCAN relaxation in our DFT code, 128 runs (167 atoms): 357 to 2,439 s each on 16 vCPUs (AMD EPYC, Intel Xeon).", "HSE06 single point in our DFT code, 4 runs (167 atoms): 671 to 1,507 s each on 16 vCPUs (AMD EPYC, Intel Xeon)."]}